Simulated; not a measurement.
{"formula": "Sr2NCl3", "space_group": "C2/m", "property": "effective masses", "method": {"name": "r²SCAN+rVV10 without spin–orbit coupling or phonons, as the bare bands' conductivity masses, averaged over each edge's carriers at 300 K", "program": "The DFT code and BoltzTraP2 26.3.1"}, "notes": ["A carrier's mass is the harmonic mean over directions.", "The distance to the next band is the least at one k-point, among the states within 0.1 eV of the edge.", "A density-of-states mass gives the effective density of states at 300 K, and can lie under the conductivity mass where a band isn't parabolic.", "Coordinates of k are in the reciprocal axes of the conventional cell."], "caution": "Some of these results are doubtful; see the notes after them.", "structure": {"cell": {"a": 16.644, "b": 4.356, "c": 8.078, "beta": 102.96}, "sites": [["Sr", "4i", 0.06, 0, 0.2553], ["Sr", "4i", 0.1773, 0, 0.7314], ["N", "4i", 0.0352, 0, 0.545], ["Cl", "4i", 0.21, 0, 0.1231], ["Cl", "4i", 0.335, 0, 0.5557], ["Cl", "4i", 0.435, 0, 0.1348]], "relaxed_in": "r²SCAN+rVV10", "starting_structure": "a calculated one from the Alexandria database"}, "values": {"electron_mass_mₑ": 11, "electron_masses_by_direction_mₑ": {"along b": 7.7, "at 2° from the normal to the ab plane": 8.6, "at 2° from a": 26}, "electron_density_of_states_mass_mₑ": 8.6, "effective_density_of_conduction_states_at_300_K_per_cm3": 6.3e+20, "conduction_bottom_at": "near k = (0.97, 0.37, −0.5)", "distance_to_the_next_conduction_band_eV": 1.06, "hole_mass_mₑ": 4.3, "hole_masses_by_direction_mₑ": {"at 8° from c": 2.1, "at 8° from the normal to the bc plane": 7.5, "along b": 9.7}, "hole_density_of_states_mass_mₑ": 6.1, "effective_density_of_valence_states_at_300_K_per_cm3": 3.8e+20, "valence_top_at": "near k = (0.05, 0.35, 0.49)", "distance_to_the_next_valence_band_eV": "over 3"}, "ground_state": {"method": "r²SCAN+rVV10", "program": "dft", "energy_above_hull_meV_per_atom": 85, "magnetic_order": "none"}, "notes_on_the_results": {"notes": ["Holes, whose edge lies at a point near k = (0.05, 0.35, 0.49): 2.13 mₑ at 8° from c, 7.49 at 8° from the normal to the bc plane and 9.70 along b, with a harmonic mean of 4.25. Their density-of-states mass, with all bands and valleys, is 6.11 mₑ. At the edge's own wavevector, the next band lies 4.11 eV lower. Among the states within 0.1 eV of the edge, that vertical distance falls to about 3.93 eV.", "The gap of these bands, 0.92 eV, is well under HSE06's with spin–orbit coupling, 2.08, so their edges may be other states than the real ones, or have other shapes.", "The remaining notes are on the crystal's structure and ground state.", "The crystal's relaxation moved far from the starting structure.", "The crystal's relaxation began in space group P-1 with 12 atoms in the primitive cell, and ended within 0.03 Å of the higher symmetry of space group C2/m.", "At its size, the gap in r²SCAN+rVV10 is typically 20 to 40% too narrow, by our tests, and can be under half the real one."], "on_the_method": {"known_error": "We have no test on bands as narrow as its electrons' and holes', whose masses depend strongly on the functional, and whose real carriers often hop as small polarons."}}, "run_times": {"this_property": ["r²SCAN+rVV10 single point with band energies, 6 runs (12 atoms, 84 k-points): from 9 s (bands at 2 k-points) to 35 s (bands at 320 k-points) on 16 vCPUs (Intel Xeon), summing to 1.8 min.", "BoltzTraP2, band interpolation and Boltzmann transport (12 atoms, 2 bands, 401 irreducible k-points): 5 s on 4 vCPUs (Intel Xeon).", "Together these used 29 vCPU-minutes."]}}